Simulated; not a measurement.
{"formula": "ZrOS", "space_group": "P2_13", "property": "point defect", "of": {"defect": "O vacancy"}, "method": {"name": "DD-RSH-CAM supercell at one k-point, with the atoms held where r²SCAN left them after a search in PBEsol, and corrected for its size", "program": "VASP 6.6.1, with our DFT code for the band gap and the permittivities, and pydefect 0.10.1 for the correction", "known_error": "Seven anion vacancies' levels were 0.2 eV from measured ones on average."}, "notes": ["Charges from +2 to 0 were calculated, in a supercell of 48 atoms whose images lie 9.9 Å apart. There, at one mean-value k-point, away from Γ, VASP relaxed six defect structures with PBEsol, and then, with r²SCAN, the best at each charge that the defect held. A relaxation stops, often at its first step in the second functional, once it is predicted to gain under 4 meV more in the first or 8 meV in the second, and that gain is counted. One that runs out of steps may have up to 50 meV left. The size correction (after Kumagai and Oba) uses a static permittivity of 16.9.", "VASP then ran DD-RSH-CAM on three of the defect's structures and on the perfect cell, with the atoms held. Those are the states that were stable in r²SCAN or might become so, and the hybrid hasn't tested any other charge. The valence-band top is the perfect cell's highest level, moved by r²SCAN's step from its k-point to the true top, and the gap of 3.8 eV is DD-RSH-CAM's by our DFT code. DD-RSH-CAM's share of exact exchange falls from 100% at short range to 14% at long range, which is the inverse of the crystal's electronic permittivity, and is half way between at 0.3 Å. Where a band edge is made of d levels whose shell isn't full, DD-RSH-CAM's gap can be far too wide: by 1 to 3 eV in the monoxides from MnO to NiO (Liu et al., 2020, J. Phys.: Condens. Matter 32, 015502). In our tests it is 0.7 eV too wide in TiO₂, whose shell is empty, and in LiCoO₂, whose cobalt has no moment, it is 6.5 eV where HSE06 gives 4.2.", "The remaining notes are on the crystal's structure and ground state.", "The gap in r²SCAN is typically 20 to 30% too narrow, by our tests."], "caution": "Some of these results are doubtful; see the notes after them.", "structure": {"cell": {"a": 5.723}, "sites": [["Zr", "4a", 0.3213, 0.3213, 0.3213], ["O", "4a", 0.905, 0.905, 0.905], ["S", "4a", 0.5821, 0.5821, 0.5821]], "relaxed_in": "r²SCAN", "starting_structure": "a measured one from the Crystallography Open Database"}, "values": {"host_band_gap_eV": 3.84, "stable_charges": [2, 1, 0], "further_charges_may_be_stable": true, "transition_levels": [{"charges": "+2/+1", "above_valence_band_eV": 1.96, "below_conduction_band_eV": 1.88}, {"charges": "+1/0", "above_valence_band_eV": 2.47, "below_conduction_band_eV": 1.37}]}, "ground_state": {"method": "r²SCAN", "program": "our DFT code", "energy_above_hull_meV_per_atom": 0, "magnetic_order": "none"}, "notes_on_the_results": {"notes": ["As the Fermi level rises through the gap, the defect's charge goes from +2 to +1, then 0. (+2/+1) lies 1.96 eV above the valence-band top and 1.88 eV below the conduction-band bottom. (+1/0) lies 2.47 eV above the valence-band top and 1.37 eV below the conduction-band bottom. No negative state was found to be stable in the gap.", "Counting from the valence-band top, the study from r²SCAN's energies, in HSE06's gap of 3.5 eV, has (+2/+1) at 1.70 eV; (+1/0) at 2.26 eV. That puts (+2/+1) 1.84 eV and (+1/0) 1.28 eV below HSE06's conduction-band bottom.", "At a charge of +2, its 3 nearest Zr (at first 2.09 Å away) move about 0.3 Å outwards. At a charge of +1, with one unpaired electron and 86% of the atoms' spin on three Zr, its 3 nearest Zr (at first 2.09 Å away) move about 0.15 Å outwards. At a charge of 0, its 3 nearest Zr (at first 2.09 Å away) move about 0.05 Å outwards.", "No run was made at a negative charge, since the search stops where PBEsol shows no level of the defect's own for more electrons, so such a state isn't ruled out.", "The study in r²SCAN has these doubts, which the hybrid hasn't tested. With the Fermi level at the valence-band top, S on O's site and a distant vacancy of S together cost 0.7 eV less, so there this vacancy may turn into such a pair.", "The remaining notes are on the crystal's structure and ground state.", "An estimate puts this formula's other structure higher. It rests on a stored DFT result in our DFT code's r²SCAN+rVV10, shifted by a fit to the scale of our DFT code's r²SCAN. Only the shift depends on a structure that a learned potential relaxed."]}, "run_times": {"this_property": ["Our DFT code, r²SCAN DFPT permittivity and Born charges with their ground state (12 atoms, 54 k-points, further k-points of its own for the field's response): 19 s on 4 vCPUs (AMD EPYC).", "Our DFT code, RPA@r²SCAN dielectric matrix at one q-point with its ground state (12 atoms, 4 k-points, 782 empty bands, 150 eV screening cutoff): 12 s on 16 vCPUs (AMD EPYC).", "Our DFT code, DD-RSH-CAM single point (12 atoms, 54 k-points): 26 s on 16 vCPUs (AMD EPYC).", "Our DFT code, DD-RSH-CAM's screened stand-in single point with band energies (12 atoms, 54 k-points, bands at 3 k-points): 52 s on 16 vCPUs (AMD EPYC).", "Our DFT code, r²SCAN single point (12 atoms, 54 k-points): 7 s on 4 vCPUs (AMD EPYC).", "Our DFT code, HSE06 single point with band energies (12 atoms, 54 k-points, bands at 3 k-points): 35 s on 16 vCPUs (AMD EPYC).", "Our DFT code, r²SCAN single point with band energies (12 atoms, 5×5×5 k-mesh, bands at 4 k-points): 8 s on 4 vCPUs (AMD EPYC).", "Our DFT code, r²SCAN DFPT Γ-point phonons, permittivity and Born charges with their ground state (12 atoms, 54 k-points, further k-points of its own for the field's response): 15 s on 16 vCPUs (AMD EPYC).", "pydefect, finite-size charge corrections, 8 runs: 2 s each on 4 vCPUs (Intel Xeon), summing to 16 s.", "Its runs, timed or not, include those on the perfect crystal, and the semilocal search for the defect's structures."]}}